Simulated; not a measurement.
{"formula": "Na4HgP2", "space_group": "R-3m", "property": "point defect", "of": {"defect": "interstitial Hg"}, "method": {"name": "r²SCAN+rVV10 supercell at one k-point, searched from several starting structures in PBEsol, corrected for its size, and set against HSE06's band edges", "program": "VASP 6.6.1, with our DFT code for the band edges and the permittivity, and pydefect 0.10.1 for the correction"}, "notes": ["Charges from +2 to −2 were calculated, in a supercell of 56 atoms whose images lie 9.9 Å apart. There, at one mean-value k-point, away from Γ, VASP relaxed eleven defect structures with PBEsol, and then, with r²SCAN+rVV10, the best at each charge that the defect held. A relaxation stops, often at its first step in the second functional, once it is predicted to gain under 4 meV more in the first or 8 meV in the second, and that gain is counted. One that runs out of steps may have up to 50 meV left. The size correction (after Kumagai and Oba) uses a static permittivity of 6.9 to 11.9 by axis.", "The remaining notes are on the crystal's structure and ground state.", "Without spin–orbit coupling, a narrow gap in r²SCAN+rVV10 of a compound of Sb, Te, Hg or Tl can be too wide as well as too narrow."], "caution": "Some of these results are doubtful; see the notes after them.", "values": {"host_band_gap_eV": 1.58, "stable_charges": [2, 0], "transition_levels": [{"charges": "+2/0", "above_valence_band_eV": 0.22, "below_conduction_band_eV": 1.37}], "formation_energy_with_fermi_level_at_valence_band_top_eV": {"+2": 0.17, "+1": 0.52, "0": 0.6}, "formation_energy_with_fermi_level_in_mid_gap_eV": 0.6, "growth_for_these_energies": {"favours_the_defect": "most", "chemical_potentials_from_elements_at_0_K_eV": {"Hg": -0.16}, "in_equilibrium_with": ["solid NaHg₂ from the Materials Project", "solid Na₅P₄ (structure by analogy)"]}, "opposite_growth": {"chemical_potentials_from_elements_at_0_K_eV": {"Hg": -0.26}, "in_equilibrium_with": ["solid Na₅P₄ (structure by analogy)", "solid Na₃P from the Materials Project"], "adds_to_formation_energy_eV": 0.1}, "capture_of_a_carrier": {"charge_before": 2, "captures": "electron", "zero_phonon_line_eV": 1.23, "relaxation_energy_eV": 0.61, "mean_phonon_energy_meV": null, "huang_rhys_factor": null, "classical_barrier_to_nonradiative_capture_eV": null, "emission_peak_if_radiative_eV": 0.62, "emission_width_at_300_K_eV": 0.42}}, "structure": {"cell": {"a": 4.949, "c": 25.442}, "sites": [["Na", "6c", 0, 0, 0.2066], ["Na", "6c", 0, 0, 0.4019], ["Hg", "3a", 0, 0, 0], ["P", "6c", 0, 0, 0.0937]], "relaxed_in": "r²SCAN+rVV10", "starting_structure": "a measured one from the Crystallography Open Database"}, "ground_state": {"method": "r²SCAN+rVV10", "program": "our DFT code", "energy_above_hull_meV_per_atom": 0, "magnetic_order": "none"}, "notes_on_the_results": {"notes": ["Aligned by the mean electrostatic potential, HSE06's valence-band top lies 0.25 eV below r²SCAN+rVV10's, and its conduction-band bottom 0.16 eV above r²SCAN+rVV10's, whose gap is 1.17 eV with the supercell's settings. These values leave out spin–orbit coupling, which narrows the ground state's gap by 0.06 eV. Unless it is said below, a deep level stays put while those edges move, so its depth changes by that edge's shift.", "The level (+2/0) takes more than one electron at once (negative U), and there the charge +1 lies 0.14 eV higher.", "At a charge of +2, it has 3 P at 2.55 to 2.72 Å and 1 Na at 2.95 Å, and one Na atom has moved 2.6 Å away from it. At a charge of 0, it has 8 Na at 2.89 to 3.08 Å and 6 P at 3.38 to 3.46 Å.", "From its element at 0 K, whatever else that would form, it costs 0.16 eV less.", "At a charge of +2 the defect can capture an electron from the conduction-band bottom, which frees 1.23 eV. The atoms then rearrange, by 25.8 amu^½ Å in mass-weighted distance, and give 0.61 eV to phonons, so the emission peaks at 0.62 eV. Of that relaxation, 0.12 eV is the correction for the cell's size, mostly for the ions' polarisation beyond it. The motion and its forces are only those within the cell. An atom moves by 1.5 Å or more, so that distance is too long if a like site lies nearer. By the forces that set off that motion, the phonons' mean energy is 11 meV, and so the Huang–Rhys factor is 56. That makes the band 0.19 eV wide at half its height in the cold, and 0.42 eV at 300 K. The two states' parabolas cross 0.16 eV up, which is the classical barrier to capture without light. Any error in HSE06's gap passes into these energies. This capture is at the level (+2/+1), 0.35 eV above the valence-band top and 1.23 eV below the conduction-band bottom. That isn't among the levels above, since the state at a charge of +1 misses being stable by 0.14 eV where it comes nearest. In that state, with one unpaired electron and 62% of the atoms' spin on one Hg and three P, it has 8 Na at 2.88 to 3.42 Å and 3 P at 3.03 to 3.15 Å. One pair of parabolas doesn't describe so long a move, so the phonons' energy, the Huang–Rhys factor and the barrier can't be trusted. In our tests in GaN, this method's emission peaks were 0.15 to 0.9 eV too low.", "That near the valence-band top, and at so high a charge, (+2/0) may not lie in the gap at all, given the error of the correction for the cell's size.", "The level (+2/0) lies inside r²SCAN's own valence band, and would leave the gap if it moved with that edge to HSE06's. Each charge's spin was chosen at a k-point that splits degenerate levels, and in PBEsol unless another came close there, so a higher one may be the true one. Only its likeliest places were calculated, so a lower one may have been missed. At a charge of +2 it has pushed one Na so far that it may have taken that atom's site, and left that atom as the interstitial. The two may then cost less apart. Only the nearest neighbours are listed, so longer bonds may be left out."], "on_the_method": {"known_error": "This sort of defect wasn't checked systematically, but donors' levels deeper than 0.1 eV were 0.4 eV from measured ones on average, and anion vacancies' 0.6 eV; formation energies were 0.5 eV off for Schottky and Frenkel pairs, nearly all in halides, and a like calculation of neutral oxygen vacancies was 0.8 eV off."}}, "run_times": {"this_property": ["Our DFT code, r²SCAN single point, 2 runs (7 atoms): 5 s (50 k-points) and 8 s (256 k-points) on 4 vCPUs (AMD EPYC).", "Our DFT code, r²SCAN single point with band energies, 4 runs (7 atoms, 50 k-points): from 6 s (bands at 19 k-points) to 8 s (bands at 56 k-points) on 4 vCPUs (AMD EPYC), summing to 28 s.", "Our DFT code, HSE06 single point with band energies (7 atoms, 108 k-points, bands at 3 k-points): 36 s on 16 vCPUs (Intel Xeon).", "Our DFT code, r²SCAN single point with band energies (7 atoms, 108 k-points, bands at 4 k-points): 7 s on 4 vCPUs (Intel Xeon).", "Our DFT code, r²SCAN DFPT Γ-point phonons, permittivity and Born charges with their ground state (7 atoms, 108 k-points, further k-points of its own for the field's response): 50 s on 16 vCPUs (Intel Xeon).", "pydefect, finite-size charge corrections, 13 runs: 2 to 3 s each on 4 vCPUs (AMD EPYC), summing to 28 s.", "Its runs, timed or not, include those on the perfect crystal, and any on an element, but not those behind its hull of competing phases."]}}